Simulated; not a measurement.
{"material": "amorphous Zr₃₆Hf₃₃Ta₃₁ oxide", "family": "amorphous high-κ oxides", "design": {"base": "Hf", "second": "Zr", "second_percent": 36, "third": "Ta", "third_percent": 31, "fourth": null, "fourth_percent": 0, "nitrogen": 0}, "nominal_atomic_percent": {"Hf": 10.46, "O": 68.3, "Ta": 9.83, "Zr": 11.41}, "method": "One cell of this glass, which learned potentials quenched from the melt and DFT then relaxed. One cell's values scatter about the glass's. Springs kept the hot anions from pairing. So fast a quench leaves more disorder than a real glass has, and the composition may really crystallise or unmix. VASP then calculated the cells in r²SCAN+rVV10 at one k-point, without spin. A cell counts as relaxed if no force is over 0.15 eV/Å. A learned potential proposes how the ions follow a strain or a field, and directions in which it slides are pinned. That can leave one cell's modulus a fifth too high. The moduli are Voigt's averages, an upper bound. Neighbours are counted within 1.32 times the cation's usual distance to its three nearest anions, and their means are over the cations. The mean bond length averages each kind of bond's median. The formation energy is from the elements' crystals and molecules, whose runs had their own cutoff and k-meshes, with no correction. The electrons' responses are plain r²SCAN's. The spectrum is of independent electrons on a finer mesh, with the empty bands raised by HSE06's shift. Tauc's line is fitted where α is 30,000 to 200,000 per cm, and no gap is given where it ends well below the cells' lowest transitions. The index is at 633 nm, from ε∞ in a finite field, with that spectrum's dispersion.", "check_against_measurements": {"summary": "Against measurements on dense films and bulk glasses of oxides and oxynitrides, this method's mean error, and its root-mean-square error in a change, were: density 1% low and 5% (45 cases); Young's modulus 18% low and 21% (29 cases); index 1% high and 3% (34 cases); dielectric constant κ 3% low and 37% (76 cases); Tauc gap 13% low and 23% (31 cases, and 1 with no value). Over amorphous materials of all sorts, they were 1% high and 2% for 50 bond lengths, and 1% high and 13% for 53 coordination numbers. No formation energy or thermal conductivity was compared.", "properties": {"density": {"bar": "met", "least_change_taken_as_resolved": "12%"}, "Young's modulus": {"bar": "missed, with an error in a change of 21% (23% among films), against a bar of 11% and 64% for predicting no change", "least_change_taken_as_resolved": "26%"}, "refractive index": {"bar": "missed, with an error in a change of 4.1% among films, against a bar of 3.5% and 19% for predicting no change", "least_change_taken_as_resolved": "7%"}, "dielectric constant κ": {"bar": "missed, with an error in a change of 37% (45% among films), against a bar of 15% and 90% for predicting no change", "least_change_taken_as_resolved": "57%"}, "Tauc gap": {"bar": "missed, with an error in a change of 23%, against a bar of 9% and 39% for predicting no change", "least_change_taken_as_resolved": "26%"}, "mean bond length": {"bar": "missed, with an error in a change of 2.7% among films, against a bar of 2% and 22% for predicting no change", "least_change_taken_as_resolved": "4%"}, "mean coordination number": {"bar": "missed, with an error in a change of 13% (15% among films), against a bar of 10% and 69% for predicting no change", "least_change_taken_as_resolved": "17%"}}}, "known_limit": "In the comparison with measurements, five of nine films with much La or Zr had a calculated κ of 1.6 to 1.8 times the measured one, though two of LaLuO₃ had a third too little. So a rise in κ that comes from adding either may not be real.", "atoms_in_the_cell": {"Hf": 10, "O": 67, "Ta": 10, "Zr": 11}, "density_g_per_cm3": 7.271, "youngs_modulus_gpa": 116.678, "mean_coordination": 6.097, "mean_bond_length_angstrom": 2.077, "formation_energy_ev_per_atom": -3.468, "static_dielectric_constant": 19.721, "refractive_index": 2.103, "tauc_gap_ev": 5.126, "bulk_modulus_gpa": 108.669, "shear_modulus_gpa": 44.161, "electronic_dielectric_constant": 4.27, "hse06_gap_between_levels_at_gamma_ev": 5.207, "failures": [], "structure_from_the_learned_potential": {"cubic_cell_side_angstrom": 10.914, "positions_angstrom": {"Hf": [[6.994, 4.249, 9.909], [2.882, 10.723, 3.668], [7.678, 5.237, 6.918], [4.427, 0.262, 6.805], [10.382, 9.861, 10.024], [10.275, 3.307, 7.852], [5.267, 7.596, 6.777], [7.809, 0.382, 7.353], [10.282, 5.334, 4.886], [4.292, 6.704, 10.119]], "O": [[9.022, 6.613, 5.915], [3.369, 1.346, 10.772], [0.904, 10.482, 8.587], [4.489, 7.087, 1.4], [8.856, 9.994, 0.319], [8.528, 8.696, 3.122], [4.565, 10.601, 4.715], [0.238, 3.349, 4.41], [1.091, 8.68, 10.667], [3.828, 4.211, 1.165], [10.004, 7.318, 0.824], [3.712, 8.707, 10.66], [4.101, 10.791, 8.843], [3.331, 8.568, 3.406], [0.548, 0.433, 0.167], [6.05, 5.886, 10.243], [4.619, 2.848, 4.814], [7.348, 6.551, 2.197], [7.209, 7.243, 7.538], [10.467, 0.542, 5.247], [6.106, 0.044, 0.536], [6.12, 9.043, 2.594], [2.602, 4.061, 3.467], [8.426, 4.191, 0.407], [7.008, 0.46, 3.42], [5.495, 5.63, 6.517], [3.079, 4.306, 6.389], [5.837, 7.74, 4.73], [0.667, 5.152, 8.329], [2.549, 0.991, 5.456], [10.001, 7.861, 9.076], [6.246, 2.951, 2.708], [3.196, 7.167, 6.118], [8.963, 10.035, 8.407], [10.595, 7.501, 3.914], [5.052, 5.33, 3.396], [2.498, 10.282, 1.704], [6.329, 3.847, 8.012], [5.847, 2.71, 10.478], [10.317, 2.688, 9.792], [8.26, 9.697, 5.76], [6.82, 3.777, 5.57], [8.656, 2.399, 4.32], [9.554, 10.889, 2.966], [1.761, 7.469, 8.443], [4.385, 7.922, 8.508], [8.976, 1.861, 7.543], [8.614, 4.759, 8.631], [3.541, 5.407, 8.686], [9.724, 2.253, 1.871], [6.422, 0.738, 8.656], [9.404, 4.203, 6.249], [4.319, 2.18, 7.409], [2.367, 6.405, 0.101], [5.799, 9.592, 6.713], [1.241, 3.011, 1.146], [2.797, 9.878, 6.921], [1.115, 5.881, 5.622], [0.891, 2.332, 6.929], [1.224, 1.155, 3.087], [1.812, 6.681, 2.669], [6.459, 0.994, 5.857], [0.227, 5.098, 0.389], [1.287, 9.626, 4.473], [10.736, 9.02, 6.398], [3.633, 1.639, 2.584], [9.687, 5.247, 2.967]], "Ta": [[5.01, 3.731, 6.576], [10.119, 3.47, 0.505], [6.845, 2.239, 4.357], [1.956, 1.197, 1.062], [5.666, 7.02, 2.88], [4.382, 3.439, 2.802], [9.223, 7.0, 2.411], [5.231, 0.988, 10.147], [2.243, 5.88, 7.423], [10.313, 1.653, 3.587]], "Zr": [[9.962, 9.505, 4.457], [6.384, 9.77, 4.624], [0.45, 6.721, 10.016], [2.067, 2.952, 5.227], [2.683, 8.241, 1.396], [1.879, 7.611, 4.529], [9.049, 8.237, 7.331], [0.995, 10.877, 6.61], [2.008, 4.914, 1.591], [7.611, 10.257, 1.798], [2.678, 9.323, 8.99]]}}, "structure_relaxed_by_dft": {"cubic_cell_side_angstrom": 10.899, "positions_angstrom": {"Hf": [[6.986, 4.264, 9.908], [2.895, 10.714, 3.663], [7.669, 5.221, 6.913], [4.425, 0.265, 6.794], [10.373, 9.845, 10.004], [10.261, 3.314, 7.85], [5.273, 7.589, 6.78], [7.808, 0.377, 7.338], [10.27, 5.326, 4.867], [4.28, 6.689, 10.115]], "O": [[9.001, 6.608, 5.882], [3.353, 1.341, 10.765], [0.902, 10.463, 8.57], [4.457, 7.062, 1.396], [8.846, 10.006, 0.31], [8.511, 8.683, 3.119], [4.568, 10.567, 4.718], [0.232, 3.352, 4.405], [1.092, 8.669, 10.649], [3.813, 4.213, 1.15], [9.983, 7.321, 0.803], [3.716, 8.701, 10.653], [4.1, 10.778, 8.823], [3.34, 8.555, 3.404], [0.538, 0.426, 0.168], [6.059, 5.911, 10.234], [4.628, 2.839, 4.802], [7.324, 6.531, 2.214], [7.198, 7.22, 7.526], [10.444, 0.535, 5.245], [6.087, 0.066, 0.543], [6.114, 9.024, 2.579], [2.598, 4.053, 3.459], [8.403, 4.204, 0.428], [6.997, 0.461, 3.42], [5.483, 5.625, 6.488], [3.074, 4.298, 6.365], [5.821, 7.727, 4.729], [0.672, 5.128, 8.317], [2.568, 0.982, 5.461], [9.988, 7.844, 9.052], [6.246, 2.954, 2.694], [3.199, 7.152, 6.113], [8.969, 10.02, 8.385], [10.586, 7.487, 3.893], [5.039, 5.311, 3.386], [2.462, 10.266, 1.711], [6.325, 3.883, 8.013], [5.826, 2.728, 10.463], [10.28, 2.671, 9.783], [8.252, 9.686, 5.748], [6.816, 3.765, 5.575], [8.643, 2.396, 4.333], [9.552, 10.868, 2.955], [1.768, 7.445, 8.435], [4.374, 7.907, 8.501], [8.97, 1.863, 7.518], [8.617, 4.737, 8.625], [3.55, 5.374, 8.679], [9.689, 2.247, 1.883], [6.439, 0.74, 8.657], [9.4, 4.211, 6.247], [4.332, 2.18, 7.421], [2.353, 6.394, 0.095], [5.806, 9.583, 6.715], [1.217, 3.009, 1.161], [2.8, 9.841, 6.909], [1.107, 5.878, 5.627], [0.89, 2.332, 6.908], [1.23, 1.173, 3.107], [1.814, 6.668, 2.674], [6.44, 0.987, 5.858], [0.219, 5.089, 0.376], [1.288, 9.625, 4.46], [10.732, 8.982, 6.379], [3.633, 1.625, 2.583], [9.704, 5.235, 2.935]], "Ta": [[5.008, 3.734, 6.567], [10.091, 3.461, 0.516], [6.824, 2.23, 4.35], [1.941, 1.198, 1.075], [5.637, 7.024, 2.88], [4.383, 3.445, 2.782], [9.205, 6.99, 2.396], [5.219, 1.0, 10.125], [2.254, 5.866, 7.41], [10.288, 1.655, 3.6]], "Zr": [[9.953, 9.482, 4.441], [6.389, 9.748, 4.62], [0.442, 6.703, 9.991], [2.062, 2.939, 5.214], [2.661, 8.238, 1.384], [1.886, 7.611, 4.533], [9.038, 8.218, 7.316], [1.001, 10.856, 6.597], [1.987, 4.915, 1.59], [7.598, 10.258, 1.779], [2.679, 9.306, 8.974]]}}, "run_times": ["melt and quench on the learned potential PET-MAD-S 1.6 (with VASP's single points, to correct its pressure), 6 runs (98 to 104 atoms): 5,391 to 12,077 s each on 4 vCPUs (AMD EPYC).", "r²SCAN+rVV10 relaxation in VASP, 6 runs (98 to 104 atoms): 454 to 2,474 s each on 16 vCPUs (AMD EPYC, Intel Xeon).", "r²SCAN response to a field in VASP, 4 runs (98 to 104 atoms): 1,795 to 2,354 s each on 16 vCPUs (AMD EPYC).", "r²SCAN+rVV10 force constants in VASP, 4 runs (98 to 104 atoms): 612 to 1,220 s each on 16 vCPUs (AMD EPYC).", "r²SCAN+rVV10 elastic constants in VASP, 6 runs (98 to 104 atoms): 1,059 to 1,861 s each on 16 vCPUs (AMD EPYC, Intel Xeon).", "HSE06 levels in VASP, 4 runs (98 to 104 atoms): 232 to 695 s each on 16 vCPUs (AMD EPYC).", "r²SCAN optical spectrum in VASP, 4 runs (98 to 104 atoms): 545 to 2,161 s each on 16 vCPUs (AMD EPYC, Intel Xeon)."]}